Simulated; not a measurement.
{"formula": "Rb3Mn2Cl2F5", "space_group": "I4/mmm", "property": "altermagnetism and spin splitting", "method": {"name": "r²SCAN+U (U = 1.7 eV on Mn)", "program": "dft", "known_error": "Its classing of a given order agreed with a second analysis for all 137 antiferromagnets in our tests, so it is as sure as the calculated order and structure."}, "notes": ["The remaining notes are on the crystal's structure and ground state.", "In our tests on five chlorides and bromides, the gap in r²SCAN with a U was up to 1.5 eV too narrow. We have tested no fluoride, whose gap may be several eV too narrow.", "r²SCAN+U can choose the wrong magnetic order, or give one to a crystal that really has none."], "values": {"is_altermagnet": false, "largest_spin_moment_within_a_sphere_μB": 4.21}, "structure": {"cell": {"a": 4.378, "c": 24.155}, "sites": [["Rb", "2a", 0, 0, 0], ["Rb", "4e", 0, 0, 0.1691], ["Mn", "4e", 0, 0, 0.4137], ["Cl", "4e", 0, 0, 0.3091], ["F", "2b", 0, 0, 0.5], ["F", "8g", 0, 0.5, 0.0843]], "relaxed_in": "r²SCAN+U (U = 1.7 eV on Mn)", "starting_structure": "a calculated one from the Alexandria database"}, "ground_state": {"method": "r²SCAN+U", "program": "dft", "energy_above_hull_meV_per_atom": 16, "magnetic_order": "antiferromagnetic"}, "notes_on_the_results": {"notes": ["In the calculated order, spins are opposed in all of the Mn–Mn pairs at 4.17 Å and in all at 4.38 Å. The real crystal's pattern can be another.", "It isn't an altermagnet, since a translation takes one spin's atoms to the other's, which makes the two spins' bands the same at every k-point. None of the orders that were searched is one."]}}